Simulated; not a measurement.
{"formula": "Y6Mg5Ga", "space_group": "Cmmm", "property": "optical response and colour of a metal", "method": {"name": "r²SCAN", "program": "dft", "known_error": "In our tests on 21 metals, its reflectance near 633 nm missed the measured one by 4 percentage points in the median, but by 19 to 28 in copper, TiN and AuAl₂, and in an earlier test by 38 in VN."}, "notes": ["The spectrum is that of independent particles, without local fields or spin–orbit coupling. The free electrons' damping isn't calculated, but taken as 0.1 eV. The transitions between bands are smeared by 0.1 eV, and their lifetimes, which would smooth peaks and dips, are left out.", "A reflectance is a flat surface's at normal incidence, and the colour is that of its mirror reflection in daylight. They and ε are means over polarisations. The film is free-standing and has that mean ε, and the sunlight is AM1.5G. The sphere is far smaller than the wavelength, and a value for a range is a mean over photon energy. The dip is the lowest clear local minimum from 390 to 750 nm, and its place is only rough.", "The lowest plasmon is taken as the first energy at which ε₁ rises through zero with an ε₂ under 2, or under 5 if that zero is sharp. The strongest peak of energy loss can lie far higher. Over 8 eV ε₁ often grazes zero, so the plasmon can be many eV wide, and another zero could have counted. Its energy hasn't been tested against measurement."], "structure": {"cell": {"a": 5.321, "b": 16.011, "c": 7.516}, "sites": [["Y", "4k", 0, 0, 0.2617], ["Y", "8n", 0, 0.3395, 0.2567], ["Mg", "2b", 0.5, 0, 0], ["Mg", "4i", 0, 0.169, 0], ["Mg", "4j", 0, 0.1742, 0.5], ["Ga", "2c", 0.5, 0, 0.5]], "relaxed_in": "r²SCAN", "starting_structure": "a guess, made by putting other elements into a known structure and scaling its cell"}, "values": {"unscreened_plasma_energy_of_free_electrons_eV": 2.79, "least_unscreened_plasma_energy_over_polarisations_eV": 2.6, "polarisation_of_plasmon_and_onset": "along a", "lowest_plasmon_eV": 11.89, "interband_onset_eV": null, "reflectance_percent": {"450 nm": 53, "550 nm": 54, "633 nm": 55, "650 nm": 55}, "permittivity_at_633_nm": {"ε1": -2.1, "ε2": 19}, "dip_in_reflectance": {"wavelength_nm": 490, "reflectance_percent": 51}, "interband_ε2": {"0.5 eV": 35, "0.75 eV": 22, "1 eV": 19, "1.25 eV": 21, "1.5 eV": 23, "2 eV": 18, "3 eV": 12, "5 eV": 5.3}, "plasmonic_quality_−ε1/ε2_at_633_nm": 0.11, "colour_CIELAB": {"L*": 78, "a*": 1, "b*": 1, "C*": 2}, "sunlight_absorbed_by_an_opaque_piece_percent": 45, "daylight_through_a_10_nm_film_percent": 27, "width_of_hyperbolic_range_eV": 0.0, "absorption_of_a_small_sphere_in_water_um2_per_um3": {"400 to 700 nm": 18, "700 to 1350 nm": 6.0}, "mean_interband_ε2_from_800_to_2500_nm": 22}, "ground_state": {"method": "r²SCAN", "program": "dft", "energy_above_hull_meV_per_atom": 19, "magnetic_order": "none"}, "notes_on_the_results": {"notes": ["The free electrons' plasma energy is 2.79 eV (3.1 along a, 2.6 along b and 2.7 along c). The plasmon is given for light polarised along a, where the crystal conducts best. That polarisation's ε₁ first rises through zero at 0.93 eV, but with an ε₂ of 19 that is too damped to count as a plasmon. The lowest zero that is sharp, or has little loss, is the plasmon at 11.89 eV.", "Up to 8 eV, the mean ε₂ of the transitions between bands has a local peak of 5.7 at 5.3 eV. For light polarised along a, the ε₂ of the transitions between bands is already over 1 at 0.3 eV, the lowest energy that is looked at, so no onset is given. A clear window, in which it stays under 1 just above the plasmon, is looked for only where the plasmon lies under 5 eV.", "At 633 nm, depending on the polarisation, it reflects 54% along a, 57% along b and 54% along c, a contrast of 3 points.", "Between 0.5 and 5 eV, a small sphere of it in water absorbs with its most prominent peak at 4.30 eV, where its cross-section for each volume is 102 μm² per μm³ and ε is −2.7 + 3.8i for the polarisation that absorbs most. The sphere's plasmon needs ε₁ near −3.5 and a small ε₂.", "From 1.66 eV to 1.89 eV, ε₁ is negative for one polarisation and positive for another. But to count as hyperbolic it has to be larger in size than ε₂ in both, and no such range is 0.05 eV wide. Within that stretch it comes nearest at 1.73 eV, where ε is −1.3 + 21i along a, −0.21 + 23i along b and 1.3 + 22i along c."]}, "run_times": {"this_property": ["r²SCAN single point with independent-particle optics (12 atoms, 192 k-points, 96-point k-mesh for the optics, 185 bands, k·p interpolation between the k-points): 2.3 min on 4 vCPUs (AMD EPYC)."]}}